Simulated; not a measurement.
{"material": "A stack of MoSe₂, WSe₂ and MoSe₂, from the bottom, stacked as AbA BaB AbA", "series": ["A stack of MoSe₂, WSe₂ and MoSe₂, from the bottom: the stacking changes"], "method": "Plane-wave PAW DFT in VASP, with static nuclei and a dipole correction, for a free-standing stack. It's relaxed in r²SCAN+rVV10 at 380 eV and 12×12 k-points, and again in each of rev-vdW-DF2, optB86b-vdW and LDA, on that method's own lattice. The layers are strained to one lattice, at which their tensions cancel, so there is no moiré. HSE06-D3(BJ) gives single points on the r²SCAN+rVV10 structures, at 350 eV and 9×9 k-points. Levels are generalised Kohn–Sham ones, on the mesh and the lines of symmetry, or for HSE06 on its mesh and at the main method's edges and valleys. Spin–orbit coupling is left out unless it's named, and starts with spin were tried in r²SCAN+rVV10. Each layer's type of structure is assumed, and it may never have been made in that form. The stacking is chosen, and keeps its threefold symmetry. It needn't be the lowest. The FFT grids are set by hand, so that compared runs share them, and VASP warns wherever one is under its accurate size.", "definitions": "A stacking's letters are its planes' sites from the bottom, with capitals for the anions and a space between layers. Two layers are parallel if the sites run the same way from the first plane of each to its second. The binding energy is against the layers alone on the same lattice, per area of one interface, and a spacing is between the facing planes of atoms. The potential's step is the electrostatic potential in the vacuum above less that below, and so is positive where the dipole points up. An electron's vacuum level is that much higher below than above. The polarisation is the dipole per area, which is ε₀ times the step. The moved electrons are those that cross the middle of a gap as the layers are put together.", "known_errors": ["Against measurements, r²SCAN+rVV10's mean absolute error, as a share of their mean, is 16% for the steps of BN's and four dichalcogenides' parallel stacks of 2 to 6 layers (chiefly Wang et al., arXiv:2108.07659, and Cao et al., arXiv:2407.20303; 14 values, mostly too low; 18% in changes between like cases, with 13 of 16 the right way; mark met); 0.3% for hexagonal layers' lattice constants, against their bulk crystals' (11 values, mostly too high; 2.2% in changes between like cases, with 53 of 53 the right way; mark met); 1.6% for the distances between layers' middles, against their bulk crystals' (13 values, mostly too high; 3.4% in changes between like cases, with 67 of 67 the right way; mark met). The marks are our own, and were set beforehand.", "r²SCAN+rVV10's steps are 10% off measured ones in bilayers and 20% in thicker stacks, for BN and dichalcogenides. It puts MoS₂'s above those of WS₂, MoSe₂ and WSe₂, where the one study of all four puts it lowest.", "The LDA has no long-range dispersion. Its binding energies in an early sample of bilayers differ from r²SCAN+rVV10's by 34% (144 cases, mostly below, and 50% at worst).", "Band edges and gaps weren't checked against measurements. These methods' gaps, HSE06's included, are usually under a free layer's quasiparticle gap."], "layers": [{"layer": "MoSe₂", "structure": "trigonal prismatic (H)", "r²SCAN+rVV10": {"own_lattice_constant_A": 3.302, "strain_percent": 0.01, "size_of_its_own_step_V": 0.0}}, {"layer": "WSe₂", "structure": "trigonal prismatic (H)", "r²SCAN+rVV10": {"own_lattice_constant_A": 3.303, "strain_percent": -0.02, "size_of_its_own_step_V": 0.0}}], "each_layer_against_the_one_below": ["antiparallel", "antiparallel"], "lattice_constant_A": {"r²SCAN+rVV10": 3.303, "rev-vdW-DF2": 3.296, "optB86b-vdW": 3.293, "LDA": 3.247}, "binding_energy_meV_per_A2": {"r²SCAN+rVV10": 22.08, "LDA": 13.51}, "spacings_from_the_bottom_A": {"r²SCAN+rVV10": [3.26, 3.26], "rev-vdW-DF2": [3.17, 3.17], "optB86b-vdW": [3.18, 3.18], "LDA": [3.06, 3.06]}, "potential's_step_mV": {"r²SCAN+rVV10": 0.0, "rev-vdW-DF2": 0.0, "optB86b-vdW": 0.0, "LDA": 0.0, "HSE06-D3(BJ)": 0.0}, "methods_agree_on_its_sign": "too small to tell", "polarisation_pC_per_m": {"r²SCAN+rVV10": 0.0, "rev-vdW-DF2": 0.0, "optB86b-vdW": 0.0, "LDA": 0.0, "HSE06-D3(BJ)": 0.0}, "electrons_moved_up_across_each_gap_1e12_per_cm2": {"r²SCAN+rVV10": [-1.13, 1.13]}, "gap_eV": {"r²SCAN+rVV10": 1.2, "rev-vdW-DF2": 1.025, "rev-vdW-DF2 with spin–orbit coupling": 0.927, "optB86b-vdW": 1.048, "LDA": 0.951, "HSE06": 1.572}, "valence_and_conduction_edges_against_the_vacuum_above_eV": {"r²SCAN+rVV10": [-5.201, -4.001], "rev-vdW-DF2": [-5.211, -4.186], "rev-vdW-DF2 with spin–orbit coupling": [-5.145, -4.218], "optB86b-vdW": [-5.174, -4.126], "LDA": [-5.186, -4.235], "HSE06": [-5.381, -3.81]}, "their_places": {"r²SCAN+rVV10": ["Γ, with 18%, 65% and 18% on the layers from the bottom", "K, with 50%, 0% and 50% on the layers from the bottom"], "rev-vdW-DF2 with spin–orbit coupling": ["K, with 2%, 96% and 2% on the layers from the bottom", "0.53 of the way from Γ to K, with 30%, 40% and 30% on the layers from the bottom"], "HSE06": ["Γ, with 17%, 66% and 17% on the layers from the bottom", "K, with 50%, 0% and 50% on the layers from the bottom"]}, "r²SCAN+rVV10_structure": {"cell_A": [[2.8601, -1.6513, 0.0], [2.8601, 1.6513, 0.0], [0.0, 0.0, 31.0]], "fractional_positions": {"Se": "0.0000 0.0000 0.2339; 0.0000 0.0000 0.3410; 0.3333 0.3333 0.4462; 0.3333 0.3333 0.5538; 0.0000 0.0000 0.6590; 0.0000 0.0000 0.7661", "Mo": "0.3333 0.3333 0.2874; 0.3333 0.3333 0.7126", "W": "0.0000 0.0000 0.5000"}}, "run_times": ["r²SCAN+rVV10 relaxation in VASP, 8 runs (3 atoms): 31 to 112 s each on 8 vCPUs (AMD EPYC).", "r²SCAN+rVV10 relaxation in VASP, 5 runs (3 to 9 atoms): 89 to 412 s each on 16 vCPUs (AMD EPYC, Intel Xeon).", "r²SCAN+rVV10 single point and bands in VASP (9 atoms): 212 s on 16 vCPUs (AMD EPYC).", "rev-vdW-DF2 relaxation in VASP, 11 runs (3 to 9 atoms): 29 to 249 s each on 8 vCPUs (AMD EPYC, Intel Xeon).", "rev-vdW-DF2 single point and bands in VASP (9 atoms): 201 s on 16 vCPUs (AMD EPYC).", "rev-vdW-DF2 single point and bands with spin–orbit coupling in VASP (9 atoms): 371 s on 32 vCPUs (AMD EPYC).", "optB86b-vdW relaxation in VASP, 11 runs (3 to 9 atoms): 61 to 336 s each on 8 vCPUs (AMD EPYC, Intel Xeon).", "optB86b-vdW single point and bands in VASP (9 atoms): 85 s on 16 vCPUs (Intel Xeon).", "LDA relaxation in VASP, 11 runs (3 to 9 atoms): 29 to 168 s each on 8 vCPUs (AMD EPYC, Intel Xeon).", "LDA single point and bands in VASP (9 atoms): 49 s on 16 vCPUs (Intel Xeon).", "r²SCAN+rVV10 single points with spin in VASP (9 atoms): 715 s on 16 vCPUs (AMD EPYC).", "r²SCAN+rVV10 single points of the layers, together and alone, in VASP (9 atoms): 237 s on 16 vCPUs (Intel Xeon).", "HSE06-D3(BJ) single point in VASP (9 atoms): 2,055 s on 32 vCPUs (AMD EPYC)."]}